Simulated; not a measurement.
{"formula": "Fe14IrGa", "space_group": "Cmmm", "property": "orbital make-up of the electronic states", "method": {"name": "r²SCAN, with Löwdin's projections of the states", "program": "our DFT code", "known_error": "In our tests on 61 crystals, our DFT code and VASP agreed within 0.05 eV on a centre and 1 point on a share nine times in ten, but another choice of orbitals often changes a share by 10 to 60% of itself, and typically moves a centre by 0.1 eV, or by 0.3 for an early metal's d and 0.7 for a metal's p."}, "notes": ["Our DFT code projects the states on free atoms' orbitals, made orthogonal by Löwdin's method, and our own script averages over energy, so counts and shares are approximate.", "A shell's centre is the mean energy of the middle 80% of its filled states, over all its element's atoms, and its marks are the means around their 10% and 90% points. Its count includes its share of the bonds, so a formally empty shell has one too.", "Energies are from the Fermi level, and states are counted down to −12 eV, or −17 for Ga 4s and Ga 4p. A shell may have gaps between its marks, so its centre is a mean and needn't be a level. Weight in a distant band can pull a mark far out, and the centre too.", "Densities of states are of both spins, and are converged to about 5%, except beside narrow peaks and in dips. Those at the Fermi level are averaged over about 0.1 eV, so beside a steep edge they take in its tail.", "The rest of the states lies in shells that aren't named, such as most elements' outer s, or in no orbital, as between the atoms. Most metals' empty p shells aren't projected on, so their neighbours' counts and shares take in part of that weight.", "These states are calculated without spin–orbit coupling, which would split Ir 5d.", "The remaining notes are on the crystal's structure and ground state.", "r²SCAN puts the magnetic metals Cr, Fe and Co too low in energy beside many of their compounds, so one that has been made can seem unstable, most of all where that element is among its competing phases.", "The magnetic orders were compared without spin–orbit coupling, which is strong on Ir, and can change which is lowest.", "r²SCAN can give a metal moments that are too large, or that the real one lacks, and can choose the wrong order."], "values": {"filled_shells": {"Fe 3d": {"electrons_per_atom": 6.7, "centre_eV": -2.5, "lower_mark_eV": -4.6, "upper_mark_eV": -0.8}, "Ir 5d": {"electrons_per_atom": 8.1, "centre_eV": -3.53, "lower_mark_eV": -5.6, "upper_mark_eV": -1.1}, "Ga 4s": {"electrons_per_atom": 1.3, "centre_eV": -7.8, "lower_mark_eV": -9.7, "upper_mark_eV": -2.4}, "Ga 4p": {"electrons_per_atom": 2.9, "centre_eV": -4.12, "lower_mark_eV": -6.8, "upper_mark_eV": -1.2}}, "states_at_the_fermi_level_per_eV_per_atom": 0.5, "mean_states_per_eV_per_atom_in_ranges_from_the_fermi_level": {"−1.5 to 0 eV": 1.23, "−0.3 to 0 eV": 0.54, "0 to 0.3 eV": 0.51, "0 to 1.5 eV": 0.55}, "shares_at_the_fermi_level_percent": {"Fe 3d": 80, "Ir 5d": 4, "Ga 4p": 2, "Ga 4s": 1, "the rest": 13}, "states_at_the_fermi_level_per_eV_per_atom_of_its_element": {"Fe 3d": 0.46, "Ir 5d": 0.33, "Ga 4s": 0.078, "Ga 4p": 0.19}}, "structure": {"cell": {"a": 5.816, "b": 8.198, "c": 8.131}, "sites": [["Fe", "2a", 0, 0, 0], ["Fe", "2b", 0.5, 0, 0], ["Fe", "4e", 0.25, 0.25, 0], ["Fe", "4f", 0.25, 0.25, 0.5], ["Fe", "8n", 0, 0.2482, 0.2494], ["Fe", "8o", 0.2506, 0, 0.2424], ["Ir", "2c", 0.5, 0, 0.5], ["Ga", "2d", 0, 0, 0.5]], "relaxed_in": "r²SCAN", "starting_structure": "a calculated one from the Alexandria database"}, "ground_state": {"method": "r²SCAN", "program": "our DFT code", "energy_above_hull_meV_per_atom": 12, "magnetic_order": "ferromagnetic"}, "notes_on_the_results": {"notes": ["Within 1.5 eV of the Fermi level the density of states, per eV and atom and averaged over about 0.1 eV, is highest (1.73) at −1.10 eV. Within 1.5 eV of the Fermi level it is lowest (0.37) at +0.45 eV."]}, "run_times": {"this_property": ["Our DFT code, r²SCAN single point with density of states (16 atoms, 320 k-points, 1,568-point k-mesh for the density of states, spin-polarised): 1.9 min on 16 vCPUs (AMD EPYC)."]}}